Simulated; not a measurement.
{"formula": "RbGdW2O8", "space_group": "C2/c", "property": "infrared spectrum", "method": {"name": "r²SCAN, from the harmonic vibrations at Γ and the Born charges, with those charges from Berry phases, and with the electronic permittivity in HSE06", "program": "dft", "known_error": "In our tests of r²SCAN on 200 measured infrared and Raman lines of 41 crystals, half of the frequencies were within 1.6% and nine in ten within 7%, soft ones worst, but no intensity was compared with a measurement; none of those tests was on a magnet."}, "notes": ["In our tests HSE06's electronic permittivity was 5% below the measured one in MnO, and 7 to 25% below PBEsol+U's in four oxides.", "By symmetry, the optical modes are 17Ag + 19Bg, seen in Raman spectra alone; and 16Au + 17Bu, seen in infrared spectra alone.", "Only a few kinds of bond are examined in naming a mode's motion, so it may also stretch others.", "The lines are at their harmonic, transverse frequencies. Stability away from Γ wasn't calculated. Intensities are areas, averaged over directions and for a mole of the formula as it's written. A relative one has the largest as 100, and is null where symmetry forbids the line. Brackets give the direction of the field that is absorbed. Only the main shares of the kinetic energy are given.", "The values leave out spin–orbit coupling.", "The remaining notes are on the crystal's structure and ground state.", "In a wide-gap oxide of Ti, V, Nb, Ta, Mo or W, the gap in r²SCAN is typically 0 to 15% below the measured edge of absorption, by our tests.", "r²SCAN can choose the wrong magnetic order, or give one to a crystal that really has none."], "caution": "Some of these results are doubtful; see the notes after them.", "values": {"infrared_active_lines": 33, "strongest_line_cm-1": 758, "its_intensity_km_per_mol": 2294, "total_intensity_km_per_mol": 11471, "highest_polar_longitudinal_frequency_cm-1": 943, "lines": [{"frequency_cm-1": 70, "symmetry": "Bg", "relative_intensity": null, "raman_active": true, "kinetic_energy": "W 39%, Gd 31%, Rb 24%"}, {"frequency_cm-1": 84, "symmetry": "Bg", "relative_intensity": null, "raman_active": true, "kinetic_energy": "Rb 72%, Gd 19%"}, {"frequency_cm-1": 85, "symmetry": "Ag", "relative_intensity": null, "raman_active": true, "kinetic_energy": "W 49%, Rb 39%"}, {"frequency_cm-1": 91, "symmetry": "Bg", "relative_intensity": null, "raman_active": true, "kinetic_energy": "Rb 40%, Gd 35%, W 21%"}, {"frequency_cm-1": 92, "symmetry": "Bu (⊥ b)", "relative_intensity": 0, "raman_active": false, "kinetic_energy": "Rb 68%, Gd 30%"}, {"frequency_cm-1": 92, "symmetry": "Au (∥ b)", "relative_intensity": 0, "raman_active": false, "kinetic_energy": "Rb 62%, W 18%, Gd 16%"}, {"frequency_cm-1": 97, "symmetry": "Bu (⊥ b)", "relative_intensity": 0, "raman_active": false, "kinetic_energy": "Rb 48%, W 25%, Gd 19%"}, {"frequency_cm-1": 99, "symmetry": "Ag", "relative_intensity": null, "raman_active": true, "kinetic_energy": "Rb 55%, W 36%"}, {"frequency_cm-1": 100, "symmetry": "Bu (⊥ b)", "relative_intensity": 3, "raman_active": false, "kinetic_energy": "W 36%, Rb 35%, Gd 20%"}, {"frequency_cm-1": 113, "symmetry": "Ag", "relative_intensity": null, "raman_active": true, "kinetic_energy": "Gd 60%, W 32%"}, {"frequency_cm-1": 115, "symmetry": "Au (∥ b)", "relative_intensity": 0, "raman_active": false, "kinetic_energy": "W 74%, O 18%", "motion": "shifts W₂O₈ groups"}, {"frequency_cm-1": 122, "symmetry": "Bg", "relative_intensity": null, "raman_active": true, "kinetic_energy": "Gd 65%, Rb 23%"}, {"frequency_cm-1": 125, "symmetry": "Bu (⊥ b)", "relative_intensity": 9, "raman_active": false, "kinetic_energy": "Gd 44%, W 23%, Rb 22%"}, {"frequency_cm-1": 130, "symmetry": "Bg", "relative_intensity": null, "raman_active": true, "kinetic_energy": "W 38%, Rb 38%, O 18%"}, {"frequency_cm-1": 139, "symmetry": "Au (∥ b)", "relative_intensity": 6, "raman_active": false, "kinetic_energy": "W 50%, Rb 19%, O 16%", "motion": "shifts W₂O₈ groups"}, {"frequency_cm-1": 144, "symmetry": "Ag", "relative_intensity": null, "raman_active": true, "kinetic_energy": "W 64%, Gd 21%, O 15%", "motion": "turns W₂O₈ groups"}, {"frequency_cm-1": 160, "symmetry": "Bg", "relative_intensity": null, "raman_active": true, "kinetic_energy": "W 58%, Gd 23%, O 18%", "motion": "turns W₂O₈ groups"}, {"frequency_cm-1": 160, "symmetry": "Bu (⊥ b)", "relative_intensity": 0, "raman_active": false, "kinetic_energy": "O 86%", "motion": "bends W₂O₈ groups"}, {"frequency_cm-1": 172, "symmetry": "Ag", "relative_intensity": null, "raman_active": true, "kinetic_energy": "O 83%"}, {"frequency_cm-1": 180, "symmetry": "Bu (⊥ b)", "relative_intensity": 6, "raman_active": false, "kinetic_energy": "W 44%, Gd 33%, O 20%", "motion": "shifts W₂O₈ groups"}, {"frequency_cm-1": 180, "symmetry": "Au (∥ b)", "relative_intensity": 12, "raman_active": false, "kinetic_energy": "O 43%, Gd 35%, W 22%"}, {"frequency_cm-1": 188, "symmetry": "Au (∥ b)", "relative_intensity": 2, "raman_active": false, "kinetic_energy": "O 71%, W 20%", "motion": "bends W₂O₈ groups"}, {"frequency_cm-1": 204, "symmetry": "Bg", "relative_intensity": null, "raman_active": true, "kinetic_energy": "O 94%", "motion": "bends W₂O₈ groups"}, {"frequency_cm-1": 211, "symmetry": "Ag", "relative_intensity": null, "raman_active": true, "kinetic_energy": "O 48%, W 40%"}, {"frequency_cm-1": 215, "symmetry": "Bg", "relative_intensity": null, "raman_active": true, "kinetic_energy": "O 56%, W 41%", "motion": "bends W₂O₈ groups"}, {"frequency_cm-1": 228, "symmetry": "Au (∥ b)", "relative_intensity": 0, "raman_active": false, "kinetic_energy": "O 96%", "motion": "bends W₂O₈ groups"}, {"frequency_cm-1": 234, "symmetry": "Ag", "relative_intensity": null, "raman_active": true, "kinetic_energy": "O 80%, W 20%", "motion": "bends W₂O₈ groups"}, {"frequency_cm-1": 255, "symmetry": "Bg", "relative_intensity": null, "raman_active": true, "kinetic_energy": "O 58%, W 34%", "motion": "bends W₂O₈ groups"}, {"frequency_cm-1": 264, "symmetry": "Bu (⊥ b)", "relative_intensity": 27, "raman_active": false, "kinetic_energy": "O 89%", "motion": "bends W₂O₈ groups"}, {"frequency_cm-1": 272, "symmetry": "Bg", "relative_intensity": null, "raman_active": true, "kinetic_energy": "O 82%", "motion": "bends W₂O₈ groups"}, {"frequency_cm-1": 278, "symmetry": "Ag", "relative_intensity": null, "raman_active": true, "kinetic_energy": "O 98%", "motion": "bends W₂O₈ groups"}, {"frequency_cm-1": 281, "symmetry": "Au (∥ b)", "relative_intensity": 2, "raman_active": false, "kinetic_energy": "O 94%", "motion": "bends W₂O₈ groups"}, {"frequency_cm-1": 299, "symmetry": "Bu (⊥ b)", "relative_intensity": 1, "raman_active": false, "kinetic_energy": "O 99%", "motion": "bends W₂O₈ groups"}, {"frequency_cm-1": 299, "symmetry": "Bg", "relative_intensity": null, "raman_active": true, "kinetic_energy": "O 97%"}, {"frequency_cm-1": 308, "symmetry": "Bu (⊥ b)", "relative_intensity": 7, "raman_active": false, "kinetic_energy": "O 94%", "motion": "bends W₂O₈ groups"}, {"frequency_cm-1": 314, "symmetry": "Ag", "relative_intensity": null, "raman_active": true, "kinetic_energy": "O 90%", "motion": "bends W₂O₈ groups"}, {"frequency_cm-1": 323, "symmetry": "Au (∥ b)", "relative_intensity": 2, "raman_active": false, "kinetic_energy": "O 94%", "motion": "bends W₂O₈ groups"}, {"frequency_cm-1": 342, "symmetry": "Ag", "relative_intensity": null, "raman_active": true, "kinetic_energy": "O 96%", "motion": "bends W₂O₈ groups"}, {"frequency_cm-1": 342, "symmetry": "Bu (⊥ b)", "relative_intensity": 8, "raman_active": false, "kinetic_energy": "O 93%", "motion": "bends W₂O₈ groups"}, {"frequency_cm-1": 343, "symmetry": "Bg", "relative_intensity": null, "raman_active": true, "kinetic_energy": "O 94%", "motion": "bends W₂O₈ groups"}, {"frequency_cm-1": 365, "symmetry": "Au (∥ b)", "relative_intensity": 2, "raman_active": false, "kinetic_energy": "O 95%", "motion": "bends W₂O₈ groups"}, {"frequency_cm-1": 366, "symmetry": "Bu (⊥ b)", "relative_intensity": 37, "raman_active": false, "kinetic_energy": "O 83%, W 16%", "motion": "bends W₂O₈ groups"}, {"frequency_cm-1": 374, "symmetry": "Bg", "relative_intensity": null, "raman_active": true, "kinetic_energy": "O 95%", "motion": "bends W₂O₈ groups"}, {"frequency_cm-1": 393, "symmetry": "Au (∥ b)", "relative_intensity": 0, "raman_active": false, "kinetic_energy": "O 94%", "motion": "bends W₂O₈ groups"}, {"frequency_cm-1": 399, "symmetry": "Ag", "relative_intensity": null, "raman_active": true, "kinetic_energy": "O 86%", "motion": "bends W₂O₈ groups"}, {"frequency_cm-1": 410, "symmetry": "Bu (⊥ b)", "relative_intensity": 14, "raman_active": false, "kinetic_energy": "O 96%", "motion": "stretches W–O"}, {"frequency_cm-1": 412, "symmetry": "Bg", "relative_intensity": null, "raman_active": true, "kinetic_energy": "O 96%", "motion": "bends W₂O₈ groups"}, {"frequency_cm-1": 432, "symmetry": "Bu (⊥ b)", "relative_intensity": 0, "raman_active": false, "kinetic_energy": "O 97%", "motion": "bends W₂O₈ groups"}, {"frequency_cm-1": 436, "symmetry": "Au (∥ b)", "relative_intensity": 0, "raman_active": false, "kinetic_energy": "O 99%", "motion": "bends W₂O₈ groups"}, {"frequency_cm-1": 446, "symmetry": "Ag", "relative_intensity": null, "raman_active": true, "kinetic_energy": "O 99%", "motion": "bends W₂O₈ groups"}, {"frequency_cm-1": 449, "symmetry": "Au (∥ b)", "relative_intensity": 31, "raman_active": false, "kinetic_energy": "O 85%", "motion": "stretches W–O"}, {"frequency_cm-1": 522, "symmetry": "Bg", "relative_intensity": null, "raman_active": true, "kinetic_energy": "O 100%", "motion": "stretches W–O antisymmetrically"}, {"frequency_cm-1": 526, "symmetry": "Ag", "relative_intensity": null, "raman_active": true, "kinetic_energy": "O 100%", "motion": "stretches W–O antisymmetrically"}, {"frequency_cm-1": 590, "symmetry": "Bu (⊥ b)", "relative_intensity": 85, "raman_active": false, "kinetic_energy": "O 91%", "motion": "stretches W–O"}, {"frequency_cm-1": 608, "symmetry": "Au (∥ b)", "relative_intensity": 43, "raman_active": false, "kinetic_energy": "O 91%", "motion": "stretches W–O"}, {"frequency_cm-1": 662, "symmetry": "Bg", "relative_intensity": null, "raman_active": true, "kinetic_energy": "O 98%", "motion": "stretches W–O"}, {"frequency_cm-1": 665, "symmetry": "Ag", "relative_intensity": null, "raman_active": true, "kinetic_energy": "O 97%", "motion": "stretches W–O"}, {"frequency_cm-1": 733, "symmetry": "Bu (⊥ b)", "relative_intensity": 24, "raman_active": false, "kinetic_energy": "O 94%", "motion": "stretches W–O antisymmetrically"}, {"frequency_cm-1": 737, "symmetry": "Ag", "relative_intensity": null, "raman_active": true, "kinetic_energy": "O 93%", "motion": "stretches W–O antisymmetrically"}, {"frequency_cm-1": 751, "symmetry": "Bg", "relative_intensity": null, "raman_active": true, "kinetic_energy": "O 92%", "motion": "stretches W–O antisymmetrically"}, {"frequency_cm-1": 757, "symmetry": "Au (∥ b)", "relative_intensity": 34, "raman_active": false, "kinetic_energy": "O 94%", "motion": "stretches W–O antisymmetrically"}, {"frequency_cm-1": 758, "symmetry": "Bu (⊥ b)", "relative_intensity": 100, "raman_active": false, "kinetic_energy": "O 92%", "motion": "stretches W–O antisymmetrically"}, {"frequency_cm-1": 765, "symmetry": "Ag", "relative_intensity": null, "raman_active": true, "kinetic_energy": "O 94%", "motion": "stretches W–O antisymmetrically"}, {"frequency_cm-1": 799, "symmetry": "Bg", "relative_intensity": null, "raman_active": true, "kinetic_energy": "O 91%", "motion": "stretches W–O antisymmetrically"}, {"frequency_cm-1": 825, "symmetry": "Au (∥ b)", "relative_intensity": 14, "raman_active": false, "kinetic_energy": "O 92%", "motion": "stretches W–O antisymmetrically"}, {"frequency_cm-1": 872, "symmetry": "Bu (⊥ b)", "relative_intensity": 23, "raman_active": false, "kinetic_energy": "O 99%", "motion": "stretches W–O"}, {"frequency_cm-1": 898, "symmetry": "Ag", "relative_intensity": null, "raman_active": true, "kinetic_energy": "O 97%", "motion": "stretches W–O"}, {"frequency_cm-1": 926, "symmetry": "Au (∥ b)", "relative_intensity": 6, "raman_active": false, "kinetic_energy": "O 98%", "motion": "stretches W–O"}, {"frequency_cm-1": 939, "symmetry": "Bg", "relative_intensity": null, "raman_active": true, "kinetic_energy": "O 97%", "motion": "stretches W–O"}]}, "structure": {"cell": {"a": 10.729, "b": 10.537, "c": 7.604, "beta": 130.53}, "sites": [["Rb", "4e", 0, 0.1977, 0.25], ["Gd", "4e", 0, 0.7726, 0.25], ["W", "8f", 0.1942, 0.499, 0.732], ["O", "8f", 0.0237, 0.3931, 0.9719], ["O", "8f", 0.1301, 0.0785, 0.6939], ["O", "8f", 0.1881, 0.4291, 0.4379], ["O", "8f", 0.2273, 0.1569, 0.1317]], "relaxed_in": "r²SCAN", "starting_structure": "a measured one from the Crystallography Open Database"}, "ground_state": {"method": "r²SCAN", "program": "dft", "energy_above_hull_meV_per_atom": 0, "magnetic_order": "antiferromagnetic", "kind_of_order_is_decided_in_this_method": false}, "notes_on_the_results": {"notes": ["The second strongest line, at 590 cm⁻¹, is 85% as strong as the strongest, so a small error could make them change places.", "The Born charges, as means over directions and each element's atoms, are 1.30 for Rb, 4.80 for Gd, 5.77 for W and −2.21 for O. A line's dipole needn't follow from the mean Born charges, since their principal values run from −4.50 to −0.92 for O.", "The remaining notes are on the crystal's structure and ground state.", "Learned potentials relaxed some other structures of this formula and put them higher, and DFT didn't calculate them, so one may still be lower.", "The magnetic order is undecided, since the lowest states are too close to rank with confidence."]}, "run_times": {"this_property": ["r²SCAN finite-difference Γ-point phonons with their ground state (24 atoms, 3×3×3 k-mesh, spin-polarised): 12 min on 16 vCPUs (AMD EPYC).", "r²SCAN single point with Berry-phase polarisation (24 atoms, 3×3×3 k-mesh, spin-polarised): 32 s on 4 vCPUs (AMD EPYC).", "r²SCAN single point with Berry-phase polarisation, 36 runs (24 atoms, 3×3×3 k-mesh, spin-polarised): 13 to 25 s each on 16 vCPUs, summing to 11 min.", "HSE06 single point (24 atoms, 2×2×2 k-mesh, spin-polarised): 26 s on 16 vCPUs (AMD EPYC).", "HSE06 DFPT permittivity and Born charges with their ground state (24 atoms, 2×2×2 k-mesh, further k-points of its own for the field's response, spin-polarised): 5.2 min on 16 vCPUs (AMD EPYC).", "Together these used 7.7 vCPU-hours."]}}